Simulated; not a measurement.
{"material": "amorphous SiO₂/largely crystalline HfO₂ with an oxide layer of 50% Ba and 50% Nb", "family": "dipole layers between amorphous silica and largely crystalline hafnia", "design": {"dopant": "Ba", "codopant": "Nb", "share": 50}, "added_cations_1e14_per_cm2": {"Ba": 3.63, "Nb": 3.63}, "method": "Learned potentials made this structure. NEP89 quenched the two films, and PET-MAD relaxed them, and then, with every mass set to 25 u, melted the middle of the stack at 5000 K, held it at 3200 K for 4.5 ps, cooled it to 1400 K in 9 ps and then to 100 K, and relaxed it. r²SCAN at 500 eV (PAW, Γ point, dipole correction) then relaxed it for up to 12 steps, towards 0.12 eV/Å. Atoms tagged 0 stayed where the potentials put them, and those tagged 2 moved as one body. The undoped stacks' and crystalline oxides' values were calculated beforehand in the DFT code, with the same PAW files. A threshold shift is the vacuum step of a blank, which is the same stack with a layer of HfO₂, less this stack's.", "check_against_measurements": "This method missed its check: for six elements, differences between mean shifts were 0.32 V off, where 0.25 was allowed and predicting no change gives 0.44. That supports a large change's direction, and not its size. The other quantities are unchecked. No measured shift was compared for Ba. No measured shift was compared for Nb.", "limits": "There is no silicon channel, gate metal or fixed charge, and the layer was put at the interface by hand. The potentials have no explicit long-range electrostatics. PET-MAD's energies favour large dipoles more than r²SCAN's do, so it probably exaggerates differences between layers. The slab's free faces can set its gap. The melt's height is fixed by an assumed volume for each oxide, which the added thickness mostly repeats.", "note": "This is one small glass. Its step scatters from glass to glass by 0.6 to 1.2 V, depending on the layer, so only the mean of many is a prediction. A state's shares are as the DFT code divides it among the atoms, and another division would give other shares.", "zero_of_the_shifts": "The blank only adds HfO₂ to HfO₂, which should shift nothing, yet its vacuum step lies 0.26 ± 0.05 V from that of the stack with no layer, for an unknown cause. So the zero of these shifts is unsure by about that much, and those from the blank were mostly more negative than the measured ones.", "threshold_shift_of_all_cells_V": {"mean": -0.804, "standard_error": 0.074, "cells": 128, "mean_from_the_stack_with_no_layer": -0.539}, "r2SCAN": {"vacuum_step_hafnia_less_silica_eV": -0.654, "slab_gap_eV": 4.047, "highest_filled_state_shares": {"O": 0.96, "Si": 0.0, "Hf": 0.04, "Nb": 0.0, "Ba": 0.0}, "lowest_empty_state_shares": {"O": 0.36, "Si": 0.0, "Hf": 0.17, "Nb": 0.47, "Ba": 0.01}, "threshold_shift_V": -1.022, "largest_force_left_eV_per_angstrom": 0.083, "dopants": {"Ba": {"effective_coordination_number": 5.65, "oxygen_bond_angstrom": 2.758, "share_of_its_oxygens_on_Si": 0.41, "share_of_its_oxygens_on_Hf": 0.59}, "Nb": {"effective_coordination_number": 4.44, "oxygen_bond_angstrom": 1.895, "share_of_its_oxygens_on_Si": 0.15, "share_of_its_oxygens_on_Hf": 0.75}}, "Si_O_Si_bridges": 44, "oxygens_on_one_Si": 8, "O_O_bonds": 0}, "structure_from_the_learned_potentials": {"cell_angstrom": [10.5, 10.5, 30.0], "elements": "O O O O Si O O Si Si Si O O Si O O O O Si Si O O O O O Si Si O Si O O O O O Si Si Si O Si Si Si Si O O O O O O Si O O O O O O O O O O Si Si Si O O Si O O Si O O O Si O O O Hf O O Hf O O O Hf O O Hf O Hf Hf O O O O Hf Hf Hf O O O Hf Hf O O O O O O O Hf Hf Hf Hf O O Hf Hf O O O O Hf O O Hf Hf O Hf O Hf O O O Hf O O O O O O Hf O O O O O Nb O Nb O Ba O O O Ba O Ba O Nb O O O Nb O O O O Ba", "tags": "0100101111100111011011101001101010000000011100100110101000010000011011102121121212222122211211122112222222111111122211111211211212121212222212111111111111111111111111", "positions_angstrom": [[6.782, 2.084, 7.598], [8.931, 7.738, 11.082], [2.41, 1.189, 8.396], [6.141, 0.869, 5.359], [2.767, 4.885, 13.355], [6.708, 7.78, 6.627], [2.514, 9.104, 12.596], [10.226, 6.873, 11.695], [9.474, 4.881, 9.653], [5.221, 7.123, 10.861], [2.512, 1.326, 10.973], [4.824, 8.987, 5.48], [7.979, 6.825, 7.045], [5.397, 1.686, 12.302], [5.035, 5.606, 10.259], [10.302, 5.463, 10.905], [10.348, 5.186, 8.28], [2.884, 0.318, 9.759], [7.969, 7.26, 9.857], [9.706, 1.882, 8.001], [1.039, 7.641, 11.144], [5.701, 7.117, 12.412], [8.003, 5.624, 9.87], [5.014, 4.557, 7.796], [5.518, 0.463, 11.312], [10.426, 5.354, 6.665], [1.465, 5.712, 6.213], [9.882, 2.401, 11.026], [2.138, 9.423, 9.422], [2.702, 5.34, 8.491], [0.847, 3.092, 10.742], [10.083, 3.88, 6.109], [9.241, 2.33, 12.481], [9.359, 0.531, 8.835], [7.016, 2.098, 5.986], [4.957, 0.007, 6.087], [5.346, 5.989, 5.537], [6.513, 0.741, 8.456], [1.21, 9.049, 8.119], [5.143, 7.518, 6.147], [9.977, 2.309, 6.455], [6.432, 7.774, 9.985], [4.644, 8.883, 14.233], [2.894, 3.688, 12.289], [9.336, 6.486, 6.17], [7.905, 10.429, 8.474], [4.336, 10.351, 10.337], [2.366, 6.455, 7.364], [0.948, 1.643, 6.12], [6.208, 9.692, 12.193], [6.396, 1.101, 10.036], [7.331, 5.355, 7.234], [10.207, 6.629, 13.267], [8.602, 1.874, 5.646], [3.569, 3.526, 9.864], [1.222, 7.476, 7.909], [6.362, 3.542, 5.586], [3.753, 7.246, 7.01], [2.174, 0.802, 6.8], [2.506, 7.716, 11.789], [5.979, 4.816, 6.515], [10.334, 9.829, 8.394], [5.356, 10.391, 7.684], [4.13, 4.898, 9.112], [1.809, 9.721, 6.772], [1.522, 4.573, 14.305], [2.457, 2.943, 10.926], [3.577, 0.885, 5.979], [9.7, 0.897, 10.374], [2.736, 6.369, 12.701], [5.919, 8.502, 13.346], [8.545, 7.534, 8.365], [7.61, 5.71, 22.815], [9.303, 4.272, 20.126], [2.358, 6.829, 23.111], [0.158, 9.833, 20.078], [10.13, 3.948, 16.199], [9.36, 1.578, 23.113], [3.41, 4.553, 17.103], [7.608, 8.236, 22.622], [7.183, 8.178, 14.334], [4.108, 4.246, 24.211], [4.1, 2.989, 22.628], [5.859, 8.202, 24.574], [2.358, 1.581, 23.113], [7.472, 7.684, 18.906], [5.86, 6.828, 23.106], [4.108, 9.495, 24.209], [2.361, 5.395, 24.641], [6.167, 3.644, 16.101], [0.87, 7.504, 18.601], [0.605, 8.236, 22.625], [7.253, 8.809, 20.44], [0.696, 8.464, 16.646], [2.182, 5.917, 18.206], [5.862, 5.394, 24.635], [0.607, 2.987, 22.63], [2.669, 8.309, 15.915], [4.193, 0.752, 20.471], [5.86, 1.578, 23.111], [9.359, 2.951, 24.583], [2.356, 8.203, 24.581], [5.859, 0.142, 24.638], [2.36, 0.144, 24.639], [4.108, 0.464, 22.819], [7.608, 2.986, 22.627], [7.851, 10.487, 19.502], [7.671, 6.885, 15.944], [7.647, 2.674, 20.359], [8.235, 3.549, 16.607], [4.076, 7.85, 20.485], [2.814, 9.545, 20.343], [0.755, 9.618, 14.862], [0.608, 9.491, 24.21], [7.609, 9.491, 24.208], [9.36, 0.141, 24.639], [8.032, 5.429, 17.613], [1.535, 4.56, 19.446], [3.763, 7.058, 18.695], [0.559, 7.963, 20.516], [9.264, 7.106, 20.879], [7.61, 0.461, 22.821], [10.426, 5.598, 15.065], [7.977, 5.762, 19.588], [9.358, 8.2, 24.577], [0.47, 3.178, 20.454], [2.281, 1.602, 20.941], [7.61, 4.244, 24.208], [6.7, 4.404, 20.056], [9.358, 5.394, 24.637], [1.725, 10.053, 17.641], [0.61, 4.243, 24.214], [2.284, 6.96, 21.009], [5.858, 2.954, 24.579], [5.346, 9.512, 20.131], [0.61, 0.46, 22.82], [0.611, 5.708, 22.821], [2.358, 2.953, 24.584], [9.361, 6.827, 23.108], [4.1, 8.238, 22.625], [9.683, 9.791, 17.276], [4.108, 5.712, 22.82], [9.56, 7.437, 15.89], [3.576, 1.045, 18.688], [1.55, 0.318, 19.293], [6.954, 10.024, 16.775], [4.848, 4.896, 15.988], [9.405, 1.87, 21.036], [4.587, 9.36, 17.255], [0.638, 1.926, 18.843], [8.969, 3.388, 10.05], [5.918, 1.663, 20.958], [1.72, 2.354, 16.365], [8.214, 5.266, 15.002], [6.798, 3.626, 12.052], [1.227, 6.295, 16.445], [2.688, 9.519, 14.468], [7.942, 2.418, 18.338], [5.918, 7.119, 20.996], [5.624, 6.542, 16.251], [8.265, 0.398, 17.617], [3.167, 0.631, 15.088], [3.739, 7.721, 10.72], [8.594, 1.622, 16.016], [4.179, 4.782, 14.219], [8.939, 0.002, 13.945]]}, "structure_after_r2SCAN": {"cell_angstrom": [10.5, 10.5, 30.0], "elements": "O O O O Si O O Si Si Si O O Si O O O O Si Si O O O O O Si Si O Si O O O O O Si Si Si O Si Si Si Si O O O O O O Si O O O O O O O O O O Si Si Si O O Si O O Si O O O Si O O O Hf O O Hf O O O Hf O O Hf O Hf Hf O O O O Hf Hf Hf O O O Hf Hf O O O O O O O Hf Hf Hf Hf O O Hf Hf O O O O Hf O O Hf Hf O Hf O Hf O O O Hf O O O O O O Hf O O O O O Nb O Nb O Ba O O O Ba O Ba O Nb O O O Nb O O O O Ba", "tags": "0100101111100111011011101001101010000000011100100110101000010000011011102121121212222122211211122112222222111111122211111211211212121212222212111111111111111111111111", "positions_angstrom": [[6.782, 2.084, 7.598], [8.759, 7.884, 10.996], [2.41, 1.189, 8.396], [6.141, 0.869, 5.359], [2.529, 5.16, 13.115], [6.708, 7.78, 6.627], [2.448, 9.252, 12.17], [10.121, 7.101, 11.522], [9.412, 4.959, 9.636], [5.109, 7.213, 10.726], [2.416, 1.388, 10.982], [4.824, 8.987, 5.48], [7.979, 6.825, 7.045], [5.375, 1.878, 12.233], [5.009, 5.63, 10.267], [10.167, 5.587, 10.924], [10.348, 5.186, 8.28], [2.847, 0.38, 9.781], [7.847, 7.315, 9.798], [9.706, 1.882, 8.001], [0.86, 7.809, 10.768], [5.525, 7.387, 12.278], [7.915, 5.68, 9.852], [5.014, 4.557, 7.796], [5.514, 0.654, 11.254], [10.426, 5.354, 6.665], [1.465, 5.712, 6.213], [9.841, 2.496, 10.934], [2.142, 9.474, 9.404], [2.702, 5.34, 8.491], [0.793, 3.171, 10.544], [10.083, 3.88, 6.109], [9.239, 2.518, 12.402], [9.359, 0.531, 8.835], [7.016, 2.098, 5.986], [4.957, 0.007, 6.087], [5.346, 5.989, 5.537], [6.513, 0.741, 8.456], [1.21, 9.049, 8.119], [5.143, 7.518, 6.147], [9.977, 2.309, 6.455], [6.314, 7.823, 9.818], [4.512, 9.31, 13.918], [2.675, 3.809, 12.238], [9.336, 6.486, 6.17], [7.905, 10.429, 8.474], [4.322, 10.494, 10.322], [2.366, 6.455, 7.364], [0.948, 1.643, 6.12], [6.28, 9.901, 12.035], [6.399, 1.226, 9.986], [7.331, 5.355, 7.234], [10.17, 7.119, 13.095], [8.602, 1.874, 5.646], [3.566, 3.527, 9.856], [1.222, 7.476, 7.909], [6.362, 3.542, 5.586], [3.753, 7.246, 7.01], [2.174, 0.802, 6.8], [2.359, 7.878, 11.365], [5.979, 4.816, 6.515], [10.334, 9.829, 8.394], [5.356, 10.391, 7.684], [4.13, 4.898, 9.112], [1.809, 9.721, 6.772], [1.257, 4.984, 14.06], [2.384, 3.01, 10.874], [3.577, 0.885, 5.979], [9.648, 0.954, 10.371], [2.512, 6.52, 12.259], [5.82, 8.776, 13.18], [8.545, 7.534, 8.365], [7.517, 6.485, 22.333], [9.103, 5.004, 19.794], [2.266, 7.604, 22.63], [0.13, 10.592, 19.61], [10.017, 4.529, 16.061], [9.268, 2.353, 22.631], [3.278, 5.124, 16.844], [7.515, 9.011, 22.141], [7.031, 8.531, 14.214], [4.016, 5.02, 23.73], [4.007, 3.764, 22.147], [5.766, 8.977, 24.093], [2.265, 2.355, 22.631], [7.357, 8.298, 18.228], [5.768, 7.603, 22.625], [4.015, 10.27, 23.728], [2.268, 6.17, 24.16], [5.999, 4.141, 15.748], [0.841, 8.249, 18.171], [0.513, 9.011, 22.144], [7.232, 9.434, 19.871], [0.607, 9.107, 16.243], [2.121, 6.588, 17.829], [5.769, 6.169, 24.154], [0.514, 3.761, 22.149], [2.557, 8.918, 15.556], [4.12, 1.431, 20.005], [5.767, 2.353, 22.63], [9.267, 3.726, 24.102], [2.263, 8.977, 24.099], [5.766, 0.917, 24.156], [2.267, 0.919, 24.158], [4.015, 1.238, 22.338], [7.515, 3.761, 22.146], [7.84, 11.07, 19.002], [7.516, 7.52, 16.047], [7.527, 3.361, 19.934], [8.08, 4.173, 16.253], [4.009, 8.575, 19.998], [2.772, 10.263, 19.846], [0.635, 10.039, 14.352], [0.516, 10.266, 23.729], [7.517, 10.265, 23.727], [9.267, 0.916, 24.158], [7.808, 5.93, 17.421], [1.353, 5.359, 19.125], [3.7, 7.77, 18.24], [0.466, 8.728, 20.044], [9.087, 7.962, 20.364], [7.517, 1.236, 22.34], [10.24, 6.164, 14.896], [7.696, 6.417, 19.344], [9.265, 8.974, 24.096], [0.328, 3.903, 19.998], [2.199, 2.327, 20.463], [7.518, 5.019, 23.726], [6.454, 5.013, 19.697], [9.265, 6.168, 24.156], [1.639, 10.795, 17.145], [0.517, 5.018, 23.733], [2.202, 7.732, 20.542], [5.765, 3.728, 24.098], [5.314, 10.194, 19.65], [0.517, 1.234, 22.338], [0.518, 6.483, 22.34], [2.265, 3.728, 24.103], [9.268, 7.602, 22.627], [4.008, 9.013, 22.144], [9.649, 10.569, 16.704], [4.015, 6.487, 22.339], [9.418, 8.031, 15.716], [3.51, 1.761, 18.226], [1.5, 1.089, 18.794], [6.908, 10.568, 16.3], [4.693, 5.406, 15.688], [9.309, 2.568, 20.564], [4.454, 10.119, 16.738], [0.559, 2.673, 18.369], [8.898, 3.463, 9.979], [5.839, 2.33, 20.496], [1.445, 2.846, 15.749], [8.1, 5.874, 14.907], [6.813, 3.822, 12.054], [1.156, 6.909, 16.093], [2.553, 9.954, 13.983], [7.8, 3.0, 17.943], [5.914, 7.769, 20.453], [5.47, 7.039, 15.957], [8.162, 1.061, 17.118], [3.004, 1.107, 14.49], [3.648, 7.748, 10.362], [8.388, 2.281, 15.556], [3.935, 5.209, 13.966], [8.69, 0.197, 13.713]]}, "run_times": ["melt and quench of 2 cells with the learned potential PET-MAD, 64 runs (166 atoms): 2,887 to 5,037 s each on 4 vCPUs (AMD EPYC, Intel Xeon).", "r²SCAN relaxation, 128 runs (166 atoms): 111 to 1,310 s each on 16 vCPUs (AMD EPYC, Intel Xeon).", "HSE06 single point, 4 runs (166 atoms): 377 to 458 s each on 16 vCPUs (AMD EPYC)."]}